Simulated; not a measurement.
{"step": "Al(CH3)3Br* → Al(CH3)2Br* + CH3*", "face": "Al₃Sc(111)", "about": "Part of a network of reactions for the thermal atomic layer deposition of Al3Sc on itself. The slab was cut from the crystal at rev-vdW-DF2's lattice (a = 4.094 Å), and is 7.3 Å thick, with its lowest 50% of atoms held and Al and Sc outermost. In rev-vdW-DF2 it had the lowest surface energy of 9 endings of 5 low-index faces that aren't polar, each in its smallest cell, at chemical potentials midway between those of the film's equilibria with its two neighbouring solids. In rev-vdW-DF2's tests of this slab with Cl, CO and an adatom, a finer k-mesh than the energies' moved an energy of adsorption by up to 0.03 eV (2.3%), a wider cell (where the site was the same) by 0.04 eV (2.8%), and more held layers by 0.11 eV (7.6%), where the percentages are of those energies' mean size.", "method": "Plane-wave PAW DFT in our DFT code. rev-vdW-DF2 made the structures and vibrations, from starts that learned potentials proposed, and r²SCAN+rVV10, optB88-vdW and RPBE are single points on those structures. optB88-vdW is close kin to rev-vdW-DF2, so their agreement shows little, and RPBE has no dispersion, so it binds large fragments too weakly. A star marks what is adsorbed. Each fragment is alone in its cell on a clean face, where a film that grows is crowded and rough. Energies are electronic, with no zero-point energy unless they say so. The slab is Al48Sc16, with its lowest 32 atoms held, in a cell of 1.16 nm² by 27.5 Å, with a dipole correction. Its k-mesh is 2×2 shifted for structures and 3×3 shifted for energies, which are extrapolated from a Gaussian smearing of 0.2 eV. Each energy had a search for lower electronic states. rev-vdW-DF2's also tested for a magnet, and the other methods have spin only where it found one. Wavenumbers are with the slab held still, so by the reduced mass the stretch of a bond to one of its atoms is too low, by up to about half where that atom is much the lighter. Reactants and products are each at their lowest found, and apart, from runs that aren't among those timed here. Atoms count as bonded within 1.22 times the sum of their covalent radii plus 0.1 Å, and hollows of different stacking aren't told apart.", "search": "The learned potential PET-MAD began 36 scans and 80 guesses with the bonds half made, and refined the lowest, which it also tried at 24 other places. Another learned potential climbed from 32 copies of the lowest tops. DFT tried 2 of the lowest paths, and a lower one may exist. Moves between sites and conformers are taken to be faster than the step. One calculator jumped between all these structures, which is the likely cause of any warning on its trajectory's energy.", "known_errors": ["Against 15 barriers of small molecules on Ru, Rh, Ir and NiAl, derived from measurements (three are those of functionals that match molecular beams, one of them RPBE), the mean absolute error was 0.41 eV (46% of the mean size) in rev-vdW-DF2, 0.50 (55%) in r²SCAN+rVV10, 0.35 (39%) in optB88-vdW and 0.16 (18%) in RPBE. On average rev-vdW-DF2 put the 7 from the gas 0.56 eV (77%) too low, the 5 splittings on the surface 0.29 eV (31%) too low and the 3 recombinations 0.28 eV (22%) too high. In rev-vdW-DF2, 29 differences between them of over 0.2 eV (0.87 on average) were 58% off, and 86% had the right sign. So rev-vdW-DF2 missed our pass mark (0.2 eV and 25%, with differences under 50% off and 85% right in sign). RPBE met it. Trends between faces are barely tested. No measured case had a halogen, a precursor or a large ligand, or was on Mo or a silicide.", "In all 26 whole reactions that were checked against tabulated enthalpies (of metal halides, carbonyls and RuO₄), all four methods put the way from the gaseous precursor to the film too far uphill, by a mean 1.6 to 1.9 eV a molecule (47% to 57% of the mean size). Their spread doesn't show this error, and how it's shared among the steps is unknown.", "A random 162 steps were searched again on PET-MAD alone, about three times as hard and from another seed. In rev-vdW-DF2 its top was over 0.1 eV lower (about 14% of a typical barrier) in 24, and that much higher in 11. Only 10 of the lower ones were converged saddles that lead to the products, and those were at most 0.5 eV lower.", "As a test of the program alone, VASP made r²SCAN+rVV10 single points on the same structures for 1099 steps of smaller fragments without spin. Its barriers differed from our DFT code's by a mean 0.004 eV (0.6% of their mean size), and by at most 0.03."], "outcome": "The top is a saddle that was converged on DFT's forces, with a negative curvature along its mode. DFT relaxations from its two sides gave the structures before and after it. Those could stop at 0.05 eV/Å, so either may be a shelf and no true minimum. The Al–C distance is already 2.76 Å in the minimum before this saddle, which is past what counts as a bond. ", "top_above_the_reactants_eV": {"rev-vdW-DF2": 0.29, "r²SCAN+rVV10": 0.26, "optB88-vdW": 0.32, "RPBE": 0.33, "range": "0.07 eV, 23% of their mean size (0.06 eV without RPBE)"}, "reaction_energy_eV": {"rev-vdW-DF2": -0.51, "r²SCAN+rVV10": -0.58, "optB88-vdW": -0.45, "RPBE": -0.36, "range": "0.22 eV, 46% of their mean size (0.13 eV without RPBE)", "signs": "agree"}, "rates": {"about": "By transition-state theory, at kT/h over the highest in free energy of the top and the two sides, with no tunnelling, diffusion or count of equivalent paths. Where two fragments meet, a constant is per site, and is to be multiplied by both coverages. The adsorbate's atoms vibrate harmonically on a rigid slab, with imaginary modes and those under 50 cm⁻¹ raised to that, which understates the entropy of what is loosely bound.", "°C": [200, 300, 400], "forward": {"rev-vdW-DF2_zero_point_change_to_the_top_eV": 0.01, "rev-vdW-DF2_prefactor_over_the_top_at_300_°C_per_s": "4.9e+11", "log10_rate_constant_per_s": {"rev-vdW-DF2": [8.5, 9.0, 9.4], "r²SCAN+rVV10": [8.9, 9.3, 9.7], "optB88-vdW": [8.2, 8.8, 9.3], "RPBE": [8.1, 8.7, 9.2], "range": [0.8, 0.6, 0.5], "range_without_RPBE": [0.7, 0.5, 0.4]}}, "backward": {"rev-vdW-DF2_zero_point_change_to_the_top_eV": 0.0, "rev-vdW-DF2_prefactor_over_the_top_at_300_°C_per_s": "5.1e+12", "log10_rate_constant_per_s": {"rev-vdW-DF2": [4.2, 5.7, 6.7], "r²SCAN+rVV10": [3.8, 5.4, 6.5], "optB88-vdW": [4.6, 6.0, 7.0], "RPBE": [5.4, 6.7, 7.6], "range": [1.6, 1.3, 1.1], "range_without_RPBE": [0.8, 0.6, 0.5]}}}, "in_rev-vdW-DF2": {"apart": {"Al(CH3)3Br*": "Br to 1 Al and 1 Sc; C to 1 Sc", "Al(CH3)2Br*": "Al to 2 Al and 1 Sc; Br to 1 Sc", "CH3*": "C to 1 Al and 1 Sc; H to 1 Sc"}, "along_the_path": {"before": {"eV_against_the_top_on_the_structures_mesh": -0.01, "parting_Al1–C3_Å": 2.76, "bonded": "Br to 1 Sc; C to 1 Al and 1 Sc"}, "top": {"eV_against_the_top_on_the_structures_mesh": 0.0, "parting_Al1–C3_Å": 2.96, "bonded": "Br to 1 Sc; C to 1 Al and 1 Sc"}, "after": {"eV_against_the_top_on_the_structures_mesh": -0.41, "parting_Al1–C3_Å": 3.36, "bonded": "Al to 1 Al and 1 Sc; Br to 1 Sc; C to 1 Al and 1 Sc; H to 1 Sc"}}, "at_the_top": {"bonds_to_the_slab_Å": {"Br2–Sc(s)": [2.91], "C3–Al(s)": [2.12], "C3–Sc(s)": [2.63]}, "own_bonds_Å": {"Al1–Br2": 2.36, "Al1–C7": 1.95, "Al1–C11": 1.95}, "bader_charge_e": -0.83, "bader_charges_e": {"Al1": 2.22, "Br2": -0.81, "C3": -0.73, "C7": -0.75, "C11": -0.74}, "work_function_eV": {"clean": 4.43, "with_it": 3.81}, "d_band_centre_of_the_bonded_atoms_when_clean_eV": 1.95, "largest_move_of_a_slab_atom_Å": 0.22, "wavenumbers_cm-1": "17i 27 34 61 71 83 99 125 129 145 149 152 184 246 301 391 562 588 593 628 668 679 710 722 1175 1186 1190 1334 1390 1393 1398 1406 1419 2788 2863 2923 2933 2939 2991 3002 3008 3019", "structure_Å": "Al1 0.00 0.00 3.88; Br2 1.99 -0.70 2.82; C3 -2.06 -0.41 1.79; H4 -1.62 -1.27 2.32; H5 -3.14 -0.46 2.07; H6 -1.73 0.56 2.23; C7 -0.20 1.93 3.99; H8 0.09 2.44 3.06; H9 -1.23 2.23 4.24; H10 0.46 2.32 4.79; C11 -0.78 -1.42 4.96; H12 -1.82 -1.20 5.24; H13 -0.20 -1.54 5.89; H14 -0.76 -2.39 4.44; Sc(s) 1.88 -0.53 -0.08; Sc(s) -3.85 -0.51 -0.13; Al(s) -1.01 -0.56 -0.04"}}, "run_times": ["a search for a fragment's poses with the learned potential PET-MAD (78 atoms): 705 s on 16 vCPUs (Intel Xeon).", "a search for a step's saddles with the learned potential PET-MAD (78 atoms): 3,719 s on 16 vCPUs (AMD EPYC).", "rev-vdW-DF2 search for a saddle and its ends in our DFT code, with the learned potential PET-MAD choosing the steps, 4 runs (78 atoms): 253 to 2,265 s each on 16 vCPUs (AMD EPYC, Intel Xeon).", "rev-vdW-DF2 relaxation of a slab in our DFT code (64 atoms): 17 s on 16 vCPUs (AMD EPYC).", "rev-vdW-DF2 single point on a slab in our DFT code, with a search for lower electronic states, 3 runs (64 to 78 atoms): 16 to 243 s each on 16 vCPUs (AMD EPYC, Intel Xeon).", "r²SCAN+rVV10 single point on a slab in our DFT code, with a search for lower electronic states, 2 runs (64 to 78 atoms): 87 to 339 s each on 16 vCPUs (AMD EPYC, Intel Xeon).", "optB88-vdW single point on a slab in our DFT code, with a search for lower electronic states, 2 runs (64 to 78 atoms): 23 to 29 s each on 16 vCPUs (AMD EPYC).", "RPBE single point on a slab in our DFT code, with a search for lower electronic states, 2 runs (64 to 78 atoms): 19 to 26 s each on 16 vCPUs (AMD EPYC).", "searches for saddles and their ends with a learned potential, and not DFT (78 atoms): 60 s on one shared H100.", "rev-vdW-DF2 force constants of an adsorbate by finite differences in our DFT code, 3 runs (78 atoms): 246 to 361 s each on 16 vCPUs (AMD EPYC, Intel Xeon)."]}